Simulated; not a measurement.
{"formula": "K2NpGeTe4", "space_group": "P2/m", "property": "electric field gradients and quadrupole couplings", "method": {"name": "r²SCAN+rVV10", "program": "dft", "known_error": "In our tests on 74 crystals, none a known magnet or with a U, 83 quadrupole couplings lay typically 10% from the measured ones, but small ones can be far off, and in four salts with nearly degenerate d orbitals Fe's Mössbauer splittings were mostly 1.6 to 3 times too large."}, "notes": ["The gradients are for atoms at rest. Vzz is the tensor's principal value of largest size. A coupling is the size of eQVzz/h, for the isotope's tabulated quadrupole moment Q (Stone, IAEA, INDC(NDS)-0833, 2021). A site's number counts its element's sites in the structure's order.", "Spin–orbit coupling is left out, which can move the gradients at and beside Np and Te. In our tests it moved some heavy elements' by next to nothing, and Bi's in Bi₂Se₃ by over half.", "The gradients are those of the magnetic state, whose order, uneven filling of the orbitals or slight distortion can give a site a gradient or an asymmetry that the structure's symmetry forbids. Where it makes a site's atoms differ, the largest is given. An NQR line leaves out the hyperfine field of that order, which would split it.", "The remaining notes are on the crystal's structure and ground state.", "A partly filled 5f shell has several states in r²SCAN, and a calculation can end in one that is up to 0.1 eV per atom above the lowest, with another gap and another ranking of the magnetic orders.", "The ground state's moments on neptunium are the spins alone, without the orbital moments that spin–orbit coupling brings. The real moments on neptunium, and their order, may be quite different, or they may vanish.", "With moments on an open 5f shell, the gap in r²SCAN+rVV10 was typically one to two thirds of HSE06's in our tests, both without spin–orbit coupling, which may narrow them.", "r²SCAN+rVV10 can choose the wrong magnetic order, or give one to a crystal that really has none."], "caution": "Some of these results are doubtful; see the notes after them.", "structure": {"cell": {"a": 7.748, "b": 4.462, "c": 8.363, "beta": 107.4}, "sites": [["K", "1a", 0, 0, 0], ["K", "1e", 0.5, 0.5, 0], ["Np", "1f", 0, 0.5, 0.5], ["Ge", "1g", 0.5, 0, 0.5], ["Te", "2m", 0.2397, 0, 0.7065], ["Te", "2n", 0.2655, 0.5, 0.2995]], "relaxed_in": "r²SCAN+rVV10", "starting_structure": "a calculated one from the Alexandria database"}, "values": {"sites": {"K1": {"Vzz_1e21_V_per_m2": -1.07, "asymmetry": 0.12, "Vzz_axis": "at 50° to its shortest bond (to Te)", "isotope": "39K", "quadrupole_coupling_size_MHz": 1.55, "highest_NQR_line_MHz": 0.779}, "K2": {"Vzz_1e21_V_per_m2": -0.96, "asymmetry": 0.01, "Vzz_axis": "at 48° to its shortest bond (to Te)", "isotope": "39K", "quadrupole_coupling_size_MHz": 1.4, "highest_NQR_line_MHz": 0.7}, "Np": {"Vzz_1e21_V_per_m2": null}, "Ge": {"Vzz_1e21_V_per_m2": 2.44, "asymmetry": 0.34, "isotope": "73Ge", "quadrupole_coupling_size_MHz": 11.6, "highest_NQR_line_MHz": 1.91}, "Te1": {"Vzz_1e21_V_per_m2": 12.9, "asymmetry": 0.12}, "Te2": {"Vzz_1e21_V_per_m2": -13.0, "asymmetry": 0.34}}}, "ground_state": {"method": "r²SCAN+rVV10", "program": "dft", "energy_above_hull_meV_per_atom": 71, "magnetic_order": "antiferromagnetic"}, "notes_on_the_results": {"notes": ["In 10²¹ V/m², Vzz comes out as −10.2 (asymmetry 0.84) at Np. That isn't given as a value, since the f shell may be partly filled, and this calculation can't be relied on for which of its orbitals are filled.", "Where the asymmetry is near 1, Vzz's sign and axis say little."]}, "run_times": {"this_property": ["r²SCAN+rVV10 single point with electric field gradients (16 atoms, 72 k-points, spin-polarised): 2.0 min on 16 vCPUs (Intel Xeon)."]}}